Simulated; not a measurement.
{"formula": "Y3Ir2PdSn3", "space_group": "P-62m", "property": "Mössbauer parameters", "of": {"nucleus": "193Ir"}, "method": {"name": "r²SCAN", "program": "dft", "known_error": "These runs use's own PAW data, which differ from the ground state's."}, "notes": ["Spin–orbit coupling is left out, which can move the gradients at and beside Ir and Sn. In our tests it moved some heavy elements' by next to nothing, and Bi's in Bi₂Se₃ by over half."], "structure": {"cell": {"a": 7.567, "c": 3.848}, "sites": [["Y", "3f", 0.4062, 0, 0], ["Ir", "2d", "1/3", "2/3", 0.5], ["Pd", "1a", 0, 0, 0], ["Sn", "3g", 0.733, 0, 0.5]], "relaxed_in": "r²SCAN", "starting_structure": "a calculated one from the Open Quantum Materials Database"}, "values": {"sites": {"Ir": {"isomer_shift_mm_per_s": 0.65, "quadrupole_splitting_mm_per_s": 6.62, "Vzz_1e21_V_per_m2": 43.0, "asymmetry": 0, "Vzz_axis": "along c"}}}, "ground_state": {"method": "r²SCAN", "program": "dft", "energy_above_hull_meV_per_atom": 21, "magnetic_order": "none"}, "notes_on_the_results": {"notes": ["The parameters are for atoms at rest. Velocities are for the γ ray of 73 keV. The splitting has the sign of eQVzz, for the ground level's tabulated quadrupole moment Q of +751 mb (Stone, IAEA, INDC(NDS)-0833, 2021).", "By Löwdin's projections in the DFT code, Ir's d orbitals hold 8.21 electrons, and dxy + dx²−y² − (dxz + dyz)/2 − dz² is −0.02, with z along the axis of Vzz. These counts move charge from anions to cations, so they compare only between sites with like neighbours, and to about 0.03 electron. A positive imbalance makes Vzz more positive, but uneven p orbitals, which aren't counted, often outweigh it.", "The isomer shift is against Ir metal, from the density at the nucleus by a straight line that is fitted to the measured shifts of 7 sites. So few sites make the known error itself unsure, and five of them are complex ions, which we calculated in salts of our own choice."]}, "run_times": {"this_property": ["r²SCAN single point with electric field gradients (9 atoms, 2,541 k-points): 94 s on 4 vCPUs (Intel Xeon).", "r²SCAN single point with electric field gradients on a coarser k-mesh as a check (9 atoms, 1,377 k-points): 2.2 min on 4 vCPUs (Intel Xeon).", "r²SCAN single point (9 atoms, 637 k-points): 30 s on 4 vCPUs (AMD EPYC).", "Together these used 17 vCPU-minutes."]}}